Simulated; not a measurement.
{"formula": "VAl10", "space_group": "Fd-3m", "property": "shifts of the vibrations at Γ with pressure", "method": {"name": "harmonic modes at Γ, from force constants by perturbation theory in r²SCAN, in cells with 2% less and more volume, with the shape and atoms relaxed", "program": "The DFT code, with our own scripts for the modes and their slopes", "known_error": "In our only test on a metal, Sb, the slope was nearly twice the measured one, while in 14 insulators without moments, half of 62 measured slopes, all under 10 cm⁻¹ per GPa, were met within 0.4."}, "notes": ["A Grüneisen parameter is −d ln ν/d ln V, and a slope is that times the frequency over the bulk modulus, both at zero pressure and 0 K.", "In our tests, two codes' Grüneisen parameters differed by up to 0.15 for lines above 170 cm⁻¹, and mostly by up to 0.4 for those from 90 to 150, and none under 90 was compared. For a line near 90 cm⁻¹ that pressure softens fast, they were −5.9 and −4.4.", "The k-points can move a metal's low modes far: in our tests a denser mesh raised one by half in one metal, and made a large imaginary one real in another."], "caution": "Some of these results are doubtful; see the notes after them.", "values": {"highest_mode_slope_cm-1_per_GPa": 7.1, "highest_mode_gruneisen_parameter": 1.55, "least_gruneisen_parameter_of_modes_from_50_cm-1": 0.3, "modes": [{"frequency_cm-1": 99, "symmetry": "T2u", "allowed_in": "neither Raman nor infrared", "gruneisen_parameter": 1.5, "slope_cm-1_per_GPa": 1.6, "kinetic_energy_and_motion": "Al 98%"}, {"frequency_cm-1": 104, "symmetry": "A2g", "allowed_in": "neither Raman nor infrared", "gruneisen_parameter": 0.3, "slope_cm-1_per_GPa": 0.3, "kinetic_energy_and_motion": "Al 100%"}, {"frequency_cm-1": 124, "symmetry": "T1g", "allowed_in": "neither Raman nor infrared", "gruneisen_parameter": 1.5, "slope_cm-1_per_GPa": 1.9, "kinetic_energy_and_motion": "Al 100%"}, {"frequency_cm-1": 132, "symmetry": "T1u", "allowed_in": "infrared", "gruneisen_parameter": 2.0, "slope_cm-1_per_GPa": 2.8, "kinetic_energy_and_motion": "Al 99%"}, {"frequency_cm-1": 134, "symmetry": "A2u", "allowed_in": "neither Raman nor infrared", "gruneisen_parameter": 2.2, "slope_cm-1_per_GPa": 3.1, "kinetic_energy_and_motion": "Al 100%"}, {"frequency_cm-1": 136, "symmetry": "Eu", "allowed_in": "neither Raman nor infrared", "gruneisen_parameter": 3.4, "slope_cm-1_per_GPa": 4.8, "kinetic_energy_and_motion": "Al 100%"}, {"frequency_cm-1": 138, "symmetry": "T2u", "allowed_in": "neither Raman nor infrared", "gruneisen_parameter": 2.7, "slope_cm-1_per_GPa": 3.9, "kinetic_energy_and_motion": "Al 99%"}, {"frequency_cm-1": 145, "symmetry": "T1u", "allowed_in": "infrared", "gruneisen_parameter": 3.4, "slope_cm-1_per_GPa": 5.1, "kinetic_energy_and_motion": "Al 95%"}, {"frequency_cm-1": 146, "symmetry": "Eg", "allowed_in": "Raman", "gruneisen_parameter": 1.5, "slope_cm-1_per_GPa": 2.4, "kinetic_energy_and_motion": "Al 100%"}, {"frequency_cm-1": 155, "symmetry": "T2g", "allowed_in": "Raman", "gruneisen_parameter": 1.5, "slope_cm-1_per_GPa": 2.5, "kinetic_energy_and_motion": "Al 100%"}, {"frequency_cm-1": 155, "symmetry": "Eu", "allowed_in": "neither Raman nor infrared", "gruneisen_parameter": 1.1, "slope_cm-1_per_GPa": 1.9, "kinetic_energy_and_motion": "Al 96%"}, {"frequency_cm-1": 164, "symmetry": "T2u", "allowed_in": "neither Raman nor infrared", "gruneisen_parameter": 1.3, "slope_cm-1_per_GPa": 2.2, "kinetic_energy_and_motion": "Al 99%"}, {"frequency_cm-1": 171, "symmetry": "T1g", "allowed_in": "neither Raman nor infrared", "gruneisen_parameter": 1.18, "slope_cm-1_per_GPa": 2.1, "kinetic_energy_and_motion": "Al 100%"}, {"frequency_cm-1": 175, "symmetry": "T1u", "allowed_in": "infrared", "gruneisen_parameter": 1.77, "slope_cm-1_per_GPa": 3.2, "kinetic_energy_and_motion": "Al 100%"}, {"frequency_cm-1": 176, "symmetry": "T1g", "allowed_in": "neither Raman nor infrared", "gruneisen_parameter": 1.51, "slope_cm-1_per_GPa": 2.8, "kinetic_energy_and_motion": "Al 100%"}, {"frequency_cm-1": 180, "symmetry": "A1u", "allowed_in": "neither Raman nor infrared", "gruneisen_parameter": 1.78, "slope_cm-1_per_GPa": 3.3, "kinetic_energy_and_motion": "Al 100%"}, {"frequency_cm-1": 190, "symmetry": "T2g", "allowed_in": "Raman", "gruneisen_parameter": 1.46, "slope_cm-1_per_GPa": 2.9, "kinetic_energy_and_motion": "Al 100%"}, {"frequency_cm-1": 192, "symmetry": "Eu", "allowed_in": "neither Raman nor infrared", "gruneisen_parameter": 2.1, "slope_cm-1_per_GPa": 4.2, "kinetic_energy_and_motion": "Al 92%"}, {"frequency_cm-1": 207, "symmetry": "T2u", "allowed_in": "neither Raman nor infrared", "gruneisen_parameter": 1.69, "slope_cm-1_per_GPa": 3.6, "kinetic_energy_and_motion": "Al 97%"}, {"frequency_cm-1": 210, "symmetry": "T1u", "allowed_in": "infrared", "gruneisen_parameter": 2.03, "slope_cm-1_per_GPa": 4.5, "kinetic_energy_and_motion": "Al 93%"}, {"frequency_cm-1": 217, "symmetry": "Eg", "allowed_in": "Raman", "gruneisen_parameter": 1.59, "slope_cm-1_per_GPa": 3.6, "kinetic_energy_and_motion": "Al 100%"}, {"frequency_cm-1": 220, "symmetry": "T2g", "allowed_in": "Raman", "gruneisen_parameter": 1.76, "slope_cm-1_per_GPa": 4.1, "kinetic_energy_and_motion": "Al 100%"}, {"frequency_cm-1": 222, "symmetry": "T2u", "allowed_in": "neither Raman nor infrared", "gruneisen_parameter": 1.47, "slope_cm-1_per_GPa": 3.4, "kinetic_energy_and_motion": "Al 68%, V 32%"}, {"frequency_cm-1": 235, "symmetry": "T1u", "allowed_in": "infrared", "gruneisen_parameter": 1.55, "slope_cm-1_per_GPa": 3.8, "kinetic_energy_and_motion": "Al 82%, V 18%"}, {"frequency_cm-1": 238, "symmetry": "T1g", "allowed_in": "neither Raman nor infrared", "gruneisen_parameter": 1.44, "slope_cm-1_per_GPa": 3.6, "kinetic_energy_and_motion": "Al 100%"}, {"frequency_cm-1": 246, "symmetry": "T2g", "allowed_in": "Raman", "gruneisen_parameter": 1.76, "slope_cm-1_per_GPa": 4.5, "kinetic_energy_and_motion": "Al 100%"}, {"frequency_cm-1": 259, "symmetry": "T1g", "allowed_in": "neither Raman nor infrared", "gruneisen_parameter": 1.63, "slope_cm-1_per_GPa": 4.4, "kinetic_energy_and_motion": "Al 100%"}, {"frequency_cm-1": 259, "symmetry": "A2u", "allowed_in": "neither Raman nor infrared", "gruneisen_parameter": 1.88, "slope_cm-1_per_GPa": 5.1, "kinetic_energy_and_motion": "Al 98%"}, {"frequency_cm-1": 260, "symmetry": "T2u", "allowed_in": "neither Raman nor infrared", "gruneisen_parameter": 1.21, "slope_cm-1_per_GPa": 3.3, "kinetic_energy_and_motion": "Al 61%, V 39%"}, {"frequency_cm-1": 268, "symmetry": "T1u", "allowed_in": "infrared", "gruneisen_parameter": 1.57, "slope_cm-1_per_GPa": 4.4, "kinetic_energy_and_motion": "Al 83%, V 17%"}, {"frequency_cm-1": 268, "symmetry": "A1g", "allowed_in": "Raman", "gruneisen_parameter": 1.88, "slope_cm-1_per_GPa": 5.3, "kinetic_energy_and_motion": "Al 100%"}, {"frequency_cm-1": 275, "symmetry": "Eu", "allowed_in": "neither Raman nor infrared", "gruneisen_parameter": 1.4, "slope_cm-1_per_GPa": 4.0, "kinetic_energy_and_motion": "Al 53%, V 47%"}, {"frequency_cm-1": 276, "symmetry": "Eg", "allowed_in": "Raman", "gruneisen_parameter": 1.7, "slope_cm-1_per_GPa": 4.9, "kinetic_energy_and_motion": "Al 100%"}, {"frequency_cm-1": 277, "symmetry": "T1u", "allowed_in": "infrared", "gruneisen_parameter": 1.4, "slope_cm-1_per_GPa": 4.0, "kinetic_energy_and_motion": "V 61%, Al 39%"}, {"frequency_cm-1": 293, "symmetry": "Eu", "allowed_in": "neither Raman nor infrared", "gruneisen_parameter": 1.64, "slope_cm-1_per_GPa": 5.0, "kinetic_energy_and_motion": "Al 58%, V 42%"}, {"frequency_cm-1": 294, "symmetry": "T2u", "allowed_in": "neither Raman nor infrared", "gruneisen_parameter": 1.73, "slope_cm-1_per_GPa": 5.3, "kinetic_energy_and_motion": "Al 99%"}, {"frequency_cm-1": 299, "symmetry": "T1u", "allowed_in": "infrared", "gruneisen_parameter": 1.58, "slope_cm-1_per_GPa": 5.0, "kinetic_energy_and_motion": "Al 87%"}, {"frequency_cm-1": 308, "symmetry": "A2u", "allowed_in": "neither Raman nor infrared", "gruneisen_parameter": 1.85, "slope_cm-1_per_GPa": 5.9, "kinetic_energy_and_motion": "Al 88%"}, {"frequency_cm-1": 315, "symmetry": "T2g", "allowed_in": "Raman", "gruneisen_parameter": 1.6, "slope_cm-1_per_GPa": 5.3, "kinetic_energy_and_motion": "Al 100%"}, {"frequency_cm-1": 321, "symmetry": "T2g", "allowed_in": "Raman", "gruneisen_parameter": 1.74, "slope_cm-1_per_GPa": 5.8, "kinetic_energy_and_motion": "Al 100%"}, {"frequency_cm-1": 332, "symmetry": "A1g", "allowed_in": "Raman", "gruneisen_parameter": 1.81, "slope_cm-1_per_GPa": 6.3, "kinetic_energy_and_motion": "Al 100%"}, {"frequency_cm-1": 335, "symmetry": "T1u", "allowed_in": "infrared", "gruneisen_parameter": 1.52, "slope_cm-1_per_GPa": 5.3, "kinetic_energy_and_motion": "Al 71%, V 29%"}, {"frequency_cm-1": 338, "symmetry": "A2u", "allowed_in": "neither Raman nor infrared", "gruneisen_parameter": 1.47, "slope_cm-1_per_GPa": 5.2, "kinetic_energy_and_motion": "V 85%, Al 15%"}, {"frequency_cm-1": 346, "symmetry": "Eu", "allowed_in": "neither Raman nor infrared", "gruneisen_parameter": 1.66, "slope_cm-1_per_GPa": 6.0, "kinetic_energy_and_motion": "Al 100%"}, {"frequency_cm-1": 353, "symmetry": "T2g", "allowed_in": "Raman", "gruneisen_parameter": 1.66, "slope_cm-1_per_GPa": 6.1, "kinetic_energy_and_motion": "Al 100%"}, {"frequency_cm-1": 362, "symmetry": "Eg", "allowed_in": "Raman", "gruneisen_parameter": 1.64, "slope_cm-1_per_GPa": 6.2, "kinetic_energy_and_motion": "Al 100%"}, {"frequency_cm-1": 368, "symmetry": "T1g", "allowed_in": "neither Raman nor infrared", "gruneisen_parameter": 1.37, "slope_cm-1_per_GPa": 5.3, "kinetic_energy_and_motion": "Al 100%"}, {"frequency_cm-1": 392, "symmetry": "T1u", "allowed_in": "infrared", "gruneisen_parameter": 1.71, "slope_cm-1_per_GPa": 7.0, "kinetic_energy_and_motion": "Al 98%"}, {"frequency_cm-1": 399, "symmetry": "T2u", "allowed_in": "neither Raman nor infrared", "gruneisen_parameter": 1.48, "slope_cm-1_per_GPa": 6.2, "kinetic_energy_and_motion": "Al 80%, V 20%"}, {"frequency_cm-1": 414, "symmetry": "A2u", "allowed_in": "neither Raman nor infrared", "gruneisen_parameter": 1.67, "slope_cm-1_per_GPa": 7.2, "kinetic_energy_and_motion": "Al 99%"}, {"frequency_cm-1": 418, "symmetry": "A1g", "allowed_in": "Raman", "gruneisen_parameter": 1.65, "slope_cm-1_per_GPa": 7.2, "kinetic_energy_and_motion": "Al 100%"}, {"frequency_cm-1": 419, "symmetry": "T2g", "allowed_in": "Raman", "gruneisen_parameter": 1.47, "slope_cm-1_per_GPa": 6.4, "kinetic_energy_and_motion": "Al 100%"}, {"frequency_cm-1": 439, "symmetry": "T1u", "allowed_in": "infrared", "gruneisen_parameter": 1.55, "slope_cm-1_per_GPa": 7.1, "kinetic_energy_and_motion": "Al 69%, V 31%"}], "bulk_modulus_GPa": 96}, "structure": {"origin_choice": 2, "cell": {"a": 14.339}, "sites": [["V", "16c", 0, 0, 0], ["Al", "16d", 0.5, 0.5, 0.5], ["Al", "48f", 0.2649, 0.125, 0.125], ["Al", "96g", 0.0597, 0.0597, 0.8233]], "relaxed_in": "r²SCAN", "starting_structure": "a calculated one from the Materials Project"}, "ground_state": {"method": "r²SCAN", "program": "dft", "energy_above_hull_meV_per_atom": 25, "magnetic_order": "none"}, "notes_on_the_results": {"notes": ["If it's really a metal, free electrons largely hide the infrared lines.", "A separate calculation of its harmonic spectrum, by frozen waves, found no imaginary mode at its own wavevectors."]}, "run_times": {"this_property": ["r²SCAN relaxation in a fixed cell, 3 runs (44 atoms, 5×5×5 k-mesh): from 15 s (2 steps) to 19 s (3 steps) on 16 vCPUs (AMD EPYC), summing to 52 s.", "r²SCAN DFPT Γ-point phonons with their ground state, 3 runs (44 atoms, 5×5×5 k-mesh): 28 to 37 min each on 16 vCPUs (AMD EPYC), summing to 97 min.", "Together these used 26 vCPU-hours."]}}